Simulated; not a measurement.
{"formula": "KHF", "space_group": "C2/m", "property": "band gap", "method": {"name": "HSE06, without phonons or spin–orbit coupling, but for the values that name the coupling", "program": "dft"}, "notes": ["Coordinates of k are in the reciprocal axes of the conventional cell."], "structure": {"cell": {"a": 14.915, "b": 3.658, "c": 3.694, "beta": 88.38}, "sites": [["K", "4i", 0.1599, 0, 0.2594], ["H", "4i", 0.4796, 0, 0.4421], ["F", "4i", 0.3347, 0, 0.2387]], "relaxed_in": "r²SCAN+rVV10", "starting_structure": "a calculated one from the Alexandria database"}, "values": {"band_gap_eV": 8.06, "gap_type": "indirect", "valence_top_at": "zone-boundary point k = (1, 0, 0)", "conduction_bottom_at": "zone-boundary point k = (0, 0, 0.5)", "least_direct_gap_eV": 8.24, "least_direct_gap_at": "zone-boundary point k = (0, 0, 0.5)", "band_gap_with_spin_orbit_eV": 8.05}, "ground_state": {"method": "r²SCAN+rVV10", "program": "dft", "energy_above_hull_meV_per_atom": 50, "band_gap_eV": 6.67, "magnetic_order": "none"}, "notes_on_the_results": {"notes": ["The gap with spin–orbit coupling is HSE06's, less the 0.01 eV that the coupling takes from the gap in r²SCAN on this structure."], "on_the_method": {"known_error": "In our tests on 19 halides to which it gave over 6 eV, HSE06 was 2 eV narrower than the measured gap on average."}}, "run_times": {"this_property": ["HSE06 single point with band energies (6 atoms, 60 k-points, bands at 6 k-points): 9 s on 16 vCPUs (Intel Xeon).", "r²SCAN single point, 2 runs (6 atoms): 5 s (100 k-points) and 14 s (384 k-points) on 4 vCPUs (Intel Xeon).", "r²SCAN single point with band energies, 2 runs (6 atoms, 100 k-points): 8 s (bands at 25 k-points) and 12 s (bands at 180 k-points) on 4 vCPUs (Intel Xeon).", "r²SCAN+SOC single point with band energies (6 atoms, 100 k-points, with a search for the band edges over many further k-points): 5 s on 16 vCPUs (Intel Xeon).", "Together these used 6.3 vCPU-minutes.", "Of these, the runs added for a study of the band edges with spin–orbit coupling (methods run: r²SCAN, r²SCAN+SOC) used 3.9 vCPU-minutes.", "A calculation may also rest on runs that weren't added for it."]}}